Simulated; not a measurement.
{"series": "Crystals in Fm-3m with 1 Ge, 1 Li and 2 X in the primitive cell: Hall coefficients", "what_changes": "the element X, and at times its site or the structure's type", "about": "These values are gathered from the members' own records, and the series may have further members that aren't given here. A pair of members is compared in the methods that have both. The methods disagree on it if two put it in opposite orders, each by more than any stated margin, and it's otherwise too close to tell if one is within that margin. Signs are counted likewise. A percentage is null where the mean size is within the margin. Agreement between methods doesn't show that they're right.", "quantities": [{"quantity": "the mean weak-field Hall coefficient at 295 K, for equal mean free paths, in 1e-10 m³/C", "methods_and_checks": ["Plane-wave PAW DFT, on perfect crystals at zero pressure, some of which may really be disordered, or stable only at another pressure or temperature. The main method is r²SCAN. Every method takes the main one's 0 K lattice. The transport is semiclassical, and the scattering isn't calculated: all states are assumed to have equal paths. The mean is a third of the Hall tensor's trace, and is negative for electrons. Our Hall coefficients missed their lab check, which was fixed beforehand for equal paths. In 15 nonmagnetic compounds at room temperature, two of them silicides and none an aluminide, the main method's differed from the measured ones by a median 59%, with one sign wrong, and 5 of 14 elements' signs were wrong too. For equal times the compounds' differed by 57%, with no sign wrong. With the phonons' own scattering they differed by 39%, with no sign wrong, in the 14 that gave a value. Most of the measurements are of films or were read off figures, and three doubtful ones were left out. Other studies of three of our worst misses, which we looked for only afterwards, differ from those used by up to tenfold and lie nearer to ours, so these figures may overstate our errors up to twofold."], "members": [{"member": "LiNi2Ge (Fm-3m)"}, {"member": "LiCu2Ge (Fm-3m)", "r²SCAN": 1.59, "PBEsol": 1.56, "LAK": 1.64, "HSE06": 1.63, "r²SCAN with spin–orbit coupling": 1.59}, {"member": "LiRh2Ge (Fm-3m)", "r²SCAN": 2.99, "PBEsol": 3.0, "LAK": 2.99, "HSE06": 2.99, "r²SCAN with spin–orbit coupling": 3.0}, {"member": "LiPd2Ge (Fm-3m)", "note": "In HSE06 the program warned of a possible lower state, with a gap or unpaired spins, though true metals can get that warning too. None was searched for. Its lattice has imaginary harmonic phonons at 295 K in PBEsol, of up to 0.83i meV. Whether the real crystal keeps this structure wasn't calculated. In r²SCAN its bands' parts of the mean Hall coefficient for equal paths nearly cancel, so unequal scattering could change even its sign.", "r²SCAN": 0.012, "PBEsol": -0.001, "LAK": 0.035, "HSE06": 0.029, "r²SCAN with spin–orbit coupling": 0.01}, {"member": "LiAg2Ge (Fm-3m)", "r²SCAN": 2.08, "PBEsol": 2.11, "LAK": 2.07, "HSE06": 2.06, "r²SCAN with spin–orbit coupling": 2.09}]}, {"quantity": "the mean weak-field Hall coefficient at 295 K, for equal relaxation times, in 1e-10 m³/C", "methods_and_checks": ["Plane-wave PAW DFT, on perfect crystals at zero pressure, some of which may really be disordered, or stable only at another pressure or temperature. The main method is r²SCAN. Every method takes the main one's 0 K lattice. The transport is semiclassical, and the scattering isn't calculated: all states are assumed to have equal times. The mean is a third of the Hall tensor's trace, and is negative for electrons. Our Hall coefficients missed their lab check, which was fixed beforehand for equal paths. In 15 nonmagnetic compounds at room temperature, two of them silicides and none an aluminide, the main method's differed from the measured ones by a median 59%, with one sign wrong, and 5 of 14 elements' signs were wrong too. For equal times the compounds' differed by 57%, with no sign wrong. With the phonons' own scattering they differed by 39%, with no sign wrong, in the 14 that gave a value. Most of the measurements are of films or were read off figures, and three doubtful ones were left out. Other studies of three of our worst misses, which we looked for only afterwards, differ from those used by up to tenfold and lie nearer to ours, so these figures may overstate our errors up to twofold."], "members": [{"member": "LiNi2Ge (Fm-3m)"}, {"member": "LiCu2Ge (Fm-3m)", "r²SCAN": 1.31, "PBEsol": 1.32, "LAK": 1.33, "HSE06": 1.36, "r²SCAN with spin–orbit coupling": 1.31}, {"member": "LiRh2Ge (Fm-3m)", "r²SCAN": 2.38, "PBEsol": 2.4, "LAK": 2.41, "HSE06": 2.44, "r²SCAN with spin–orbit coupling": 2.41}, {"member": "LiPd2Ge (Fm-3m)", "note": "In HSE06 the program warned of a possible lower state, with a gap or unpaired spins, though true metals can get that warning too. None was searched for. Its lattice has imaginary harmonic phonons at 295 K in PBEsol, of up to 0.83i meV. Whether the real crystal keeps this structure wasn't calculated. In r²SCAN its bands' parts of the mean Hall coefficient for equal paths nearly cancel, so unequal scattering could change even its sign.", "r²SCAN": 0.313, "PBEsol": 0.308, "LAK": 0.349, "HSE06": 0.309, "r²SCAN with spin–orbit coupling": 0.331}, {"member": "LiAg2Ge (Fm-3m)", "r²SCAN": 1.92, "PBEsol": 1.72, "LAK": 2.03, "HSE06": 1.97, "r²SCAN with spin–orbit coupling": 1.94}]}, {"quantity": "the mean weak-field Hall coefficient at 295 K, for the phonons' own scattering, in 1e-10 m³/C", "methods_and_checks": ["Plane-wave PAW DFT, on perfect crystals at zero pressure, some of which may really be disordered, or stable only at another pressure or temperature. The main method is r²SCAN. The linearised Boltzmann equation was solved at 295 K, at each functional's own 0 K lattice and without spin–orbit coupling, with harmonic phonons and their couplings from density-functional perturbation theory. It leaves out thermal expansion, anharmonicity, defects and all other scattering. The mean is a third of the Hall tensor's trace, and is negative for electrons. Our Hall coefficients missed their lab check, which was fixed beforehand for equal paths. In 15 nonmagnetic compounds at room temperature, two of them silicides and none an aluminide, the main method's differed from the measured ones by a median 59%, with one sign wrong, and 5 of 14 elements' signs were wrong too. For equal times the compounds' differed by 57%, with no sign wrong. With the phonons' own scattering they differed by 39%, with no sign wrong, in the 14 that gave a value. Most of the measurements are of films or were read off figures, and three doubtful ones were left out. Other studies of three of our worst misses, which we looked for only afterwards, differ from those used by up to tenfold and lie nearer to ours, so these figures may overstate our errors up to twofold."], "members": [{"member": "LiNi2Ge (Fm-3m)"}, {"member": "LiCu2Ge (Fm-3m)", "r²SCAN": 1.33, "PBEsol": 1.26, "RPBE": 1.32}, {"member": "LiRh2Ge (Fm-3m)", "r²SCAN": 2.9, "PBEsol": 2.91, "RPBE": 3.02}, {"member": "LiPd2Ge (Fm-3m)", "note": "In HSE06 the program warned of a possible lower state, with a gap or unpaired spins, though true metals can get that warning too. None was searched for. Its lattice has imaginary harmonic phonons at 295 K in PBEsol, of up to 0.83i meV. Whether the real crystal keeps this structure wasn't calculated. There's no value in PBEsol.", "r²SCAN": 0.725, "RPBE": 0.484}, {"member": "LiAg2Ge (Fm-3m)", "note": "In r²SCAN the program warned that its phonons hadn't converged with their meshes.", "r²SCAN": 1.19, "PBEsol": 1.2, "RPBE": 1.47}]}, {"quantity": "the transverse magnetoresistance at 295 K, in 10 T and for a path of 10 nm, in %", "methods_and_checks": ["Plane-wave PAW DFT, on perfect crystals at zero pressure, some of which may really be disordered, or stable only at another pressure or temperature. The main method is r²SCAN. Every method takes the main one's 0 K lattice. The transport is semiclassical, and the scattering isn't calculated: all states are assumed to have equal paths. It's a mean over three axes at right angles, and has no lab check."], "members": [{"member": "LiNi2Ge (Fm-3m)"}, {"member": "LiCu2Ge (Fm-3m)", "r²SCAN": 0.7, "PBEsol": 0.73, "LAK": 0.66, "HSE06": 0.63, "r²SCAN with spin–orbit coupling": 0.69}, {"member": "LiRh2Ge (Fm-3m)", "r²SCAN": 0.3, "PBEsol": 0.31, "LAK": 0.29, "HSE06": 0.29, "r²SCAN with spin–orbit coupling": 0.28}, {"member": "LiPd2Ge (Fm-3m)", "note": "In HSE06 the program warned of a possible lower state, with a gap or unpaired spins, though true metals can get that warning too. None was searched for. Its lattice has imaginary harmonic phonons at 295 K in PBEsol, of up to 0.83i meV. Whether the real crystal keeps this structure wasn't calculated.", "r²SCAN": 0.52, "PBEsol": 0.52, "LAK": 0.5, "HSE06": 0.51, "r²SCAN with spin–orbit coupling": 0.49}, {"member": "LiAg2Ge (Fm-3m)", "r²SCAN": 0.45, "PBEsol": 0.4, "LAK": 0.54, "HSE06": 0.51, "r²SCAN with spin–orbit coupling": 0.44}]}]}